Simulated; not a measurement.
{"formula": "ScCu5Sn2", "space_group": "P4/mmm", "property": "Mössbauer parameters", "of": {"nucleus": "119Sn"}, "method": {"name": "r²SCAN", "program": "dft", "known_error": "In our tests its isomer shifts missed 27 measured ones by 0.12 mm/s on average, and its splittings were typically a quarter off, and too large for tin(II)."}, "notes": ["The parameters are for atoms at rest. Velocities are for the γ ray of 23.87 keV. The splitting has the sign of eQVzz, for the excited level's tabulated quadrupole moment Q of −132 mb (Stone, IAEA, INDC(NDS)-0833, 2021). A site's number counts its element's sites in the structure's order.", "The isomer shift is against CaSnO₃ or SnO₂, from the density at the nucleus by a straight line that is fitted to the measured shifts of 27 sites. How well it ranks similar crystals hasn't been tested.", "Spin–orbit coupling is left out, which can move the gradients at and beside Sn. In our tests it moved some heavy elements' by next to nothing, and Bi's in Bi₂Se₃ by over half.", "The remaining notes are on the crystal's structure and ground state.", "r²SCAN puts grey tin, the reference for Sn, about 0.1 eV per atom too far below white tin, the metal (against the real difference in Mehl et al., arXiv:2010.07168). So a metal's formation energy can be about 0.1 eV too high for each Sn atom, as our fit to measured intermetallics also finds, with a wide scatter. That changes its energy above the hull only where elemental Sn is a competing phase."], "structure": {"cell": {"a": 4.267, "c": 6.727}, "sites": [["Sc", "1a", 0, 0, 0], ["Cu", "1d", 0.5, 0.5, 0.5], ["Cu", "4i", 0, 0.5, 0.2728], ["Sn", "1b", 0, 0, 0.5], ["Sn", "1c", 0.5, 0.5, 0]], "relaxed_in": "r²SCAN", "starting_structure": "a calculated one from the Open Quantum Materials Database"}, "values": {"sites": {"Sn1": {"isomer_shift_mm_per_s": 1.42, "quadrupole_splitting_mm_per_s": 0.54, "Vzz_1e21_V_per_m2": -6.55, "asymmetry": 0, "Vzz_axis": "along c"}, "Sn2": {"isomer_shift_mm_per_s": 1.62, "quadrupole_splitting_mm_per_s": -1.24, "Vzz_1e21_V_per_m2": 14.9, "asymmetry": 0, "Vzz_axis": "along c"}}, "mean_isomer_shift_mm_per_s": 1.52}, "ground_state": {"method": "r²SCAN", "program": "dft", "energy_above_hull_meV_per_atom": 125, "magnetic_order": "none"}, "notes_on_the_results": {"notes": ["By Löwdin's projections, Sn1's valence shell holds 1.46 s and 3.66 p electrons, of which the p orbital along the axis of Vzz holds 1.25 electrons, and the two across it 1.20 each on average; Sn2's valence shell holds 1.47 s and 3.45 p electrons, of which the p orbital along the axis of Vzz holds 1.08 electrons, and the two across it 1.19 each on average. These counts move charge from anions to cations, so they compare only between sites with like neighbours, and to about 0.03 electron. In our tests an imbalance of under 0.2 electron followed the gradient poorly. In a few test crystals an s electron was worth about +3.6 mm/s of shift, and a p electron −0.4."]}, "run_times": {"this_property": ["r²SCAN single point with electric field gradients (8 atoms, 3,136 k-points): 13 s on 16 vCPUs (AMD EPYC).", "r²SCAN single point with electric field gradients (8 atoms, 1,536 k-points): 32 s on 4 vCPUs (AMD EPYC).", "r²SCAN single point (8 atoms, 640 k-points): 15 s on 4 vCPUs (AMD EPYC).", "Together these used 6.6 vCPU-minutes."]}}